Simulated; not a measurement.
{"formula": "MgO2", "space_group": "Pa-3", "property": "large polarons", "method": {"name": "r²SCAN, by Fröhlich's model and Feynman's solution of it, from the band masses, the Born charges and the vibrations at Γ", "program": "dft", "known_error": "In our tests on six simple semiconductors and halides, the electrons' coupling lay within 20% of the value that follows from measurements in five (listed by Devreese, arXiv:cond-mat/0004497) and was half of it in CuCl (whose measured phonon we took from memory), and holes, edges of d or f bands and compounds of Pb, Bi or Po weren't tested."}, "notes": ["Masses are in electron masses, at the polar phonons' energy from each band edge, and α is the Fröhlich coupling. The model leaves out short-range forces, which can trap a carrier whatever its α.", "Here k is in the reciprocal vectors of the cell that is given.", "The remaining notes are on the crystal's structure and ground state.", "The gap in r²SCAN is typically 20 to 30% too narrow, by our tests."], "values": {"electron_frohlich_coupling": 4.72, "electron_polaron_binding_meV": 360, "electron_polaron_mass_m_e": null, "hole_frohlich_coupling": 5.8, "hole_polaron_binding_meV": null, "hole_polaron_mass_m_e": null, "mean_longitudinal_polar_phonon_meV": 71}, "structure": {"cell": {"a": 4.834}, "sites": [["Mg", "4a", 0, 0, 0], ["O", "8c", 0.4112, 0.4112, 0.4112]], "relaxed_in": "r²SCAN", "starting_structure": "a calculated one from the Materials Project"}, "ground_state": {"method": "r²SCAN", "program": "dft", "energy_above_hull_meV_per_atom": 121, "magnetic_order": "none"}, "notes_on_the_results": {"notes": ["ε∞ is 2.85 and ε₀ is 6.28, and 1/ε∞ − 1/ε₀, as a mean over directions, is 0.192. The longitudinal polar modes that screen most lie at about 74 meV.", "Electrons, at a point near k = (0.23, 0.23, 0.23): the conductivity mass is 3.0, and α uses ⟨√m⟩² = 3.2. Summed over the polar modes, α is 4.72, and with a mean phonon of 71 meV the length √(ħ/2mω) is 4.1 Å. The polaron is bound by 360 meV, and its mass is 15. With the band's anisotropy, the coupling adds to the polaron's mass, to first order, as α = 6.60 would in a round band. By direction and band, the masses run from about 0.89 to 8.3 or more, so one mass stands for them only roughly. The polaron's mass counts as no value, since at so strong a coupling it rises steeply with any error in α, and the carrier may trap itself.", "Holes, at Γ: the conductivity mass is 4.7, and α uses ⟨√m⟩² = 4.8, over 2 bands. Summed over the polar modes, α is 5.80, and with a mean phonon of 71 meV the length √(ħ/2mω) is 3.4 Å. The polaron is bound by 459 meV, and its mass is 28. The bands' mixing, which is left out, would make the polaron heavier. By direction and band, the masses run from about 2.0 to 17 or more, so one mass stands for them only roughly. The polaron's binding and mass count as no value, since so strongly coupled a carrier may well trap itself and hop, which a large polaron's model doesn't describe. Many carriers would lie further from the edge than the band was followed, so the conductivity mass and the polaron's mass are rough.", "Each band within 0.12 eV of an edge is calculated out to 0.4 Å⁻¹ from it, and interpolated smoothly between the calculated directions. The conductivity mass is from the carriers' mean squared speed in those bands, by Boltzmann's weights. Their kT is set to two fifths of the phonons' energy, so that a parabolic band's current would be carried at that energy.", "For the coupling and the range of masses, a band is taken as a parabola in each direction, which understates α and the polaron's mass where it flattens further out. Where it doesn't reach the phonons' energy, the parabola is fitted where it comes nearest to that, and is rough. In the coupling, a split-off band counts by its Boltzmann factor at 300 K, or is left out if it's over 0.04 eV away and flat in some direction. A polaron's mass is the conductivity mass times the factor that Feynman's whole solution gives for the ellipsoid that best fits its band."]}, "run_times": {"this_property": ["r²SCAN DFPT Γ-point phonons, permittivity and Born charges with their ground state (12 atoms, 5×5×5 k-mesh): 76 s on 16 vCPUs (Intel Xeon).", "r²SCAN single point with band energies, 2 runs (12 atoms, 5×5×5 k-mesh): 11 s (bands at 56 k-points) and 19 s (bands at 133 k-points) on 4 vCPUs (AMD EPYC).", "Together these used 22 vCPU-minutes."]}}